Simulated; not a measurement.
{"formula": "Pd5Zn2", "space_group": "C2/c", "property": "electric field gradients and quadrupole couplings", "method": {"name": "r²SCAN", "program": "our DFT code", "known_error": "In our tests on 74 crystals, 83 quadrupole couplings of various elements lay typically 10% from the measured ones, and within 25% four times in five, though small ones can be far off."}, "notes": ["The gradients are for atoms at rest. Vzz is the tensor's principal value of largest size. A coupling is the size of eQVzz/h, for the isotope's tabulated quadrupole moment Q (Stone, IAEA, INDC(NDS)-0833, 2021). A site's number counts its element's sites in the structure's order."], "caution": "Some of these results are doubtful; see the notes after them.", "structure": {"cell": {"a": 12.317, "b": 4.593, "c": 7.195, "beta": 95.36}, "sites": [["Pd", "4e", 0, 0.2196, 0.25], ["Pd", "8f", 0.1323, 0.194, 0.9561], ["Pd", "8f", 0.2176, 0.3165, 0.3208], ["Zn", "8f", 0.0771, 0.3017, 0.6035]], "relaxed_in": "r²SCAN", "starting_structure": "a calculated one from the Alexandria database"}, "values": {"sites": {"Pd1": {"Vzz_1e21_V_per_m2": -3.67, "asymmetry": 0.79, "isotope": "105Pd", "quadrupole_coupling_size_MHz": 58.6, "highest_NQR_line_MHz": 16.1}, "Pd2": {"Vzz_1e21_V_per_m2": 1.79, "asymmetry": 0.5, "isotope": "105Pd", "quadrupole_coupling_size_MHz": 28.5, "highest_NQR_line_MHz": 8.18}, "Pd3": {"Vzz_1e21_V_per_m2": -1.78, "asymmetry": 0.42, "isotope": "105Pd", "quadrupole_coupling_size_MHz": 28.4, "highest_NQR_line_MHz": 8.24}, "Zn": {"Vzz_1e21_V_per_m2": 0.86, "asymmetry": 0.92, "Vzz_axis": "at 81° to its shortest bond (to Pd)", "isotope": "67Zn", "quadrupole_coupling_size_MHz": 2.53, "highest_NQR_line_MHz": 0.677}}}, "ground_state": {"method": "r²SCAN", "program": "our DFT code", "energy_above_hull_meV_per_atom": 35, "magnetic_order": "none"}, "notes_on_the_results": {"notes": ["The gradient at Pd1, Pd2 and Pd3 is what is left of large parts that cancel. In our repeats of gradients over 0.3 × 10²¹ V/m² that passed our other checks, our DFT code's and VASP's sizes differed by over a quarter at 3 of 36 sites of Pd and 12 of 55 of Pt.", "At Pd1, Pd2 and Pd3, a coarser mesh of k-points may change the gradient by up to a quarter, or by 0.04 × 10²¹ V/m² where it is small.", "Where the asymmetry is near 1, Vzz's sign and axis say little."]}, "run_times": {"this_property": ["Our DFT code, r²SCAN single point with electric field gradients, 2 runs (14 atoms): 27 s (480 k-points) and 64 s (960 k-points) on 16 vCPUs (Intel Xeon)."]}}